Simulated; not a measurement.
{"formula": "Y5Se5S2", "space_group": "C2/m", "property": "relaxed structure and formation energy", "method": {"name": "r²SCAN+rVV10", "program": "dft"}, "notes": ["A learned potential took the relaxation's first steps, and DFT finished it. No distortion of lower symmetry was looked for, except any that an order of spins or orbitals brings, so the crystal may be unstable against one.", "The hull is built from a list of measured and predicted phases of these elements, in the same method. Most of those were relaxed by a learned potential and then loosely by DFT, which in a few left the potential's cell as it was.", "In our tests the cohesive energies of 22 transition metals missed by 0.4 eV per atom on average, and a compound carries its elements' errors in proportion.", "The states at the Fermi level are averaged over about 0.1 eV.", "A label such as Y1 counts that element's sites, in the structure's order.", "The formation energy is relative to hcp Y (ferromagnetic in r²SCAN+rVV10, unlike the real metal; the moments lower that metal by about 40 meV per Y atom), trigonal Se and orthorhombic S₈.", "Our list of phases has no other structure of this formula, so none was compared."], "structure": {"cell": {"a": 13.186, "b": 3.935, "c": 11.872, "beta": 105.42}, "sites": [["Y", "2a", 0, 0, 0], ["Y", "4i", 0.1103, 0, 0.4145], ["Y", "4i", 0.3098, 0, 0.1919], ["Se", "2d", 0, 0.5, 0.5], ["Se", "4i", 0.2561, 0, 0.6476], ["Se", "4i", 0.3389, 0, 0.9478], ["S", "4i", 0.0402, 0, 0.7882]], "relaxed_in": "r²SCAN+rVV10", "before_relaxation": {"source": "a calculated one from the Alexandria database", "space_group": "C2/m", "cell": {"a": 13.29, "b": 3.96, "c": 11.966, "beta": 105.33}, "sites": [["Y", "2a", 0, 0, 0], ["Y", "4i", 0.1099, 0, 0.4139], ["Y", "4i", 0.3099, 0, 0.1915], ["Se", "2d", 0, 0.5, 0.5], ["Se", "4i", 0.2557, 0, 0.6476], ["Se", "4i", 0.3386, 0, 0.9481], ["S", "4i", 0.0406, 0, 0.7885]]}}, "values": {"formation_energy_eV_per_atom": -2.256, "energy_above_hull_meV_per_atom": 0, "cohesive_energy_eV_per_atom": 5.7, "band_gap_eV": 0.0, "states_at_fermi_level_per_eV_per_atom": 0.13, "unenhanced_sommerfeld_coefficient_mJ_per_K2_per_mol_of_atoms": 0.31, "density_g_per_cm3": 5.05, "volume_Å3_per_atom": 24.74, "magnetic_order": "none", "dimensions_of_bonding": 3, "is_polar": false, "nearest_neighbours_Å": {"Y–S": 2.68, "Y–Se": 2.79}, "neighbours": {"Y1": "2 S at 2.70 Å and 4 Se at 2.84 Å [YS₂Se₄ octahedron, angles 83 to 97°]", "Y2": "1 S at 2.68 Å and 5 Se (2 at 2.79, 2 at 2.87 and 1 at 2.92 Å) [YSSe₅ octahedron, angles 86 to 97°]", "Y3": "2 S at 2.76 Å and 6 Se (2 at 2.96, 3 at 3.02 and 1 at 3.85 Å)", "Se1": "6 Y (4 at 2.79 and 2 at 3.85 Å)", "Se2 and Se3": "5 Y at 2.84 to 3.02 Å", "S": "4 Y (1 at 2.68, 1 at 2.70 and 2 at 2.76 Å)"}, "shortest_distances_of_other_pairs_Å": {"Y–Y": 3.94}, "lowest_mixture_of_other_formulas": [{"formula": "Y2Se2S", "space_group": "Cmcm", "share_of_atoms": 0.521, "formation_energy_eV_per_atom": -2.275, "structure_is_by_analogy": true}, {"formula": "Y3Se4", "space_group": "C2/m", "share_of_atoms": 0.365, "formation_energy_eV_per_atom": -2.182, "structure_is_by_analogy": true}, {"formula": "Y5S6", "space_group": "C2/m", "share_of_atoms": 0.115, "formation_energy_eV_per_atom": -2.397, "structure_is_from": "Alexandria"}], "energy_above_that_mixture_meV_per_atom": 0}, "notes_on_the_results": {"notes": ["Through its 4 Se and 2 S, Y1 shares edges with 8 Y, and corners with 6 Y (Y–S/Se–Y 124 to 158°). Through its 5 Se and 1 S, Y2 shares edges with 10 Y, and corners with 5 Y (Y–S/Se–Y 124 to 180°). Through its 6 Se and 2 S, Y3 shares faces with 2 Y, edges with 10 Y, and corners with 5 Y.", "The relaxed crystal is itself among the listed phases, one from Alexandria.", "No lower state came from starting with parallel spins."], "on_the_method": {"known_error": "On compounds with a large volume per atom in our tests, it missed measured formation enthalpies by 0.06 eV per atom and volumes by 1.7% on average. Its competing phases and elements may have used any of our builds. Put on one zero, their energies agreed within 0.13 meV per atom in nine of ten, but about one magnetic run in fifty ended in another state."}}, "run_times": {"relaxation_and_ground_state": ["The learned potential PET-MAD, first guess at the structure, which DFT may not use (12 atoms): 14 s on 4 vCPUs (Intel Xeon).", "r²SCAN+rVV10 single point (12 atoms, 36 k-points, spin-polarised): 31 s on 4 vCPUs (Intel Xeon).", "r²SCAN+rVV10 single point, 4 runs (12 atoms): from 7 s (120 k-points, light settings) to 15 s (400 k-points) on 16 vCPUs (AMD EPYC), summing to 41 s.", "r²SCAN+rVV10 relaxation (12 atoms, 120 k-points, 6 steps): 16 s on 16 vCPUs (AMD EPYC).", "r²SCAN+rVV10 single point with band energies (12 atoms, 160 k-points, bands at 236 k-points): 23 s on 16 vCPUs (AMD EPYC).", "Together these used 24 vCPU-minutes."]}}